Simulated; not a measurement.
{"formula": "HfGa2Al", "space_group": "I4/mmm", "property": "relaxed structure and formation energy", "method": {"name": "r²SCAN", "program": "dft", "known_error": "On alloys and other crystals with few anions or none in our tests, it missed measured formation enthalpies by 0.05 eV per atom and volumes by 1.5% on average. Its competing phases and elements may have used any of our builds. Put on one zero, their energies agreed within 0.13 meV per atom in nine of ten, but about one magnetic run in fifty ended in another state."}, "notes": ["A learned potential took the relaxation's first steps, and DFT finished it. No distortion of lower symmetry was looked for, except any that an order of spins or orbitals brings, so the crystal may be unstable against one.", "The values with spin–orbit coupling rest on a further run, with no atom moved. All the others leave it out.", "The hull is built from a list of measured and predicted phases of these elements, in the same method. Most of those were relaxed by a learned potential and then loosely by DFT, which in a few left the potential's cell as it was.", "In our tests the cohesive energies of 22 transition metals missed by 0.4 eV per atom on average, and a compound carries its elements' errors in proportion.", "The states at the Fermi level are averaged over about 0.1 eV.", "The formation energy is relative to hcp Hf, α-Ga and fcc Al."], "values": {"formation_energy_eV_per_atom": -0.374, "energy_above_hull_meV_per_atom": 71, "cohesive_energy_eV_per_atom": 4.28, "band_gap_eV": 0.0, "states_at_fermi_level_per_eV_per_atom": 0.26, "unenhanced_sommerfeld_coefficient_mJ_per_K2_per_mol_of_atoms": 0.61, "density_g_per_cm3": 8.57, "volume_Å3_per_atom": 16.71, "magnetic_order": "none", "formation_energy_with_spin_orbit_eV_per_atom": -0.375, "band_gap_with_spin_orbit_eV": 0.0, "states_at_fermi_level_with_spin_orbit_per_eV_per_atom": 0.26, "dimensions_of_bonding": 3, "is_polar": false, "nearest_neighbours_Å": {"Ga–Ga": 2.76, "Hf–Al": 2.76}, "neighbours": {"Hf": "4 Al at 2.76 Å and 8 Ga at 2.94 Å [cuboctahedron]", "Ga": "4 Ga at 2.76 Å, 4 Hf at 2.94 Å and 4 Al at 2.94 Å [cuboctahedron]", "Al": "4 Hf at 2.76 Å and 8 Ga at 2.94 Å [cuboctahedron]"}, "shortest_distances_of_other_pairs_Å": {"Hf–Hf": 3.9, "Al–Al": 3.9}, "lowest_mixture_of_other_formulas": [{"formula": "HfGa3", "space_group": "I4/mmm", "share_of_atoms": 0.5, "formation_energy_eV_per_atom": -0.412, "structure_is_from": "the Materials Project"}, {"formula": "HfGaAl2", "space_group": "I4/mmm", "share_of_atoms": 0.5, "formation_energy_eV_per_atom": -0.451, "structure_is_from": "Alexandria"}], "energy_above_that_mixture_meV_per_atom": 57}, "structure": {"cell": {"a": 3.896, "c": 8.805}, "sites": [["Hf", "2a", 0, 0, 0], ["Ga", "4d", 0, 0.5, 0.25], ["Al", "2b", 0, 0, 0.5]], "relaxed_in": "r²SCAN", "before_relaxation": {"source": "a calculated one from the Open Quantum Materials Database", "space_group": "I4/mmm", "cell": {"a": 3.927, "c": 8.876}, "sites": [["Hf", "2a", 0, 0, 0], ["Ga", "4d", 0, 0.5, 0.25], ["Al", "2b", 0, 0, 0.5]]}}, "notes_on_the_results": {"notes": ["The crystal lies 71 meV per atom above another structure of this formula, one built by analogy with a form of ZrGa₂Al, in space group I-4m2. That structure has a formation energy of −0.445 eV per atom and 16.8 Å³ per atom, and is listed with 4 atoms in its primitive cell. On its own mesh of k-points, that structure's gap is zero in r²SCAN.", "No moments survive from a start with parallel spins."]}, "run_times": {"relaxation_and_ground_state": ["The learned potential PET-MAD, first guess at the structure, which DFT may not use (4 atoms): 10 s on 4 vCPUs (AMD EPYC).", "r²SCAN single point, 3 runs (4 atoms): from 5 s (512 k-points, light settings) to 8 s (512 k-points, spin-polarised, light settings) on 4 vCPUs (Intel Xeon), summing to 19 s.", "r²SCAN relaxation (4 atoms, 600 k-points, 5 steps): 13 s on 4 vCPUs (Intel Xeon).", "r²SCAN relaxation (4 atoms, 3,200 k-points, 4 steps): 11 s on 16 vCPUs (Intel Xeon).", "r²SCAN single point with band energies (4 atoms, 600 k-points, bands at 278 k-points): 15 s on 4 vCPUs (Intel Xeon).", "r²SCAN single point with density of states (4 atoms, 2,025 k-points): 16 s on 4 vCPUs (Intel Xeon).", "r²SCAN+SOC single point with density of states (4 atoms, 2,025 k-points): 18 s on 16 vCPUs (Intel Xeon).", "Together these used 13 vCPU-minutes."]}}